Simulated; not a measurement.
{"formula": "Ba2BiZnO6", "space_group": "Fm-3m", "property": "optical response and colour of a metal", "method": {"name": "r²SCAN", "program": "dft", "known_error": "In our tests on 21 metals, its reflectance near 633 nm missed the measured one by 4 percentage points in the median, but by 19 to 28 in copper, TiN and AuAl₂, and in an earlier test by 38 in VN."}, "notes": ["The spectrum is that of independent particles, without local fields or spin–orbit coupling. The free electrons' damping isn't calculated, but taken as 0.1 eV. The transitions between bands are smeared by 0.1 eV, and their lifetimes, which would smooth peaks and dips, are left out.", "A reflectance is a flat surface's at normal incidence, and the colour is that of its mirror reflection in daylight. They and ε are means over polarisations. The film is free-standing and has that mean ε, and the sunlight is AM1.5G. The sphere is far smaller than the wavelength, and a value for a range is a mean over photon energy. The dip is the lowest clear local minimum from 390 to 750 nm, and its place is only rough.", "These are the figures of the magnetic order that is given, and can change much with that order. The plasma energy and colour can be far off if the moments are false.", "The lowest plasmon is taken as the first energy at which ε₁ rises through zero with an ε₂ under 2, or under 5 if that zero is sharp. The strongest peak of energy loss can lie far higher.", "The remaining notes are on the crystal's structure and ground state.", "r²SCAN can give a metal moments that are too large, or that the real one lacks, and can choose the wrong order."], "caution": "The crystal's structure or ground state is in some doubt; see the notes after the results.", "structure": {"cell": {"a": 8.306}, "sites": [["Ba", "8c", 0.25, 0.25, 0.25], ["Bi", "4a", 0, 0, 0], ["Zn", "4b", 0.5, 0.5, 0.5], ["O", "24e", 0.2522, 0, 0]], "relaxed_in": "r²SCAN", "starting_structure": "a calculated one from the Open Quantum Materials Database"}, "values": {"unscreened_plasma_energy_of_free_electrons_eV": 2.35, "lowest_plasmon_eV": 1.64, "interband_onset_eV": null, "width_of_clear_window_above_plasmon_eV": 0.0, "reflectance_percent": {"450 nm": 12, "550 nm": 9, "633 nm": 8, "650 nm": 8}, "permittivity_at_633_nm": {"ε1": 1.9, "ε2": 1.6}, "dip_in_reflectance": {"wavelength_nm": 660, "reflectance_percent": 8}, "interband_ε2": {"0.5 eV": 9.6, "0.75 eV": 4.6, "1 eV": 3.6, "1.25 eV": 4.7, "1.5 eV": 3.3, "2 eV": 1.5, "3 eV": 1.9, "5 eV": 1.3}, "colour_CIELAB": {"L*": 37, "a*": 0, "b*": -7, "C*": 7}, "sunlight_absorbed_by_an_opaque_piece_percent": 74, "daylight_through_a_10_nm_film_percent": 84, "absorption_of_a_small_sphere_in_water_um2_per_um3": {"400 to 700 nm": 10, "700 to 1350 nm": 22}, "mean_interband_ε2_from_800_to_2500_nm": 4.7}, "ground_state": {"method": "r²SCAN", "program": "dft", "energy_above_hull_meV_per_atom": 69, "magnetic_order": "ferromagnetic"}, "notes_on_the_results": {"notes": ["The mean ε₁ first rises through zero at 1.16 eV, but with an ε₂ of 4.3 that is too damped to count as a plasmon. With such a loss a zero counts only if its width is under a fifth of its energy, and this one's width is 0.88 eV. The lowest zero that is sharp, or has little loss, is the plasmon at 1.64 eV.", "Up to 8 eV, the mean ε₂ of the transitions between bands has local peaks of 5.3 at 1.3 eV, 2.7 at 3.3 eV and 3.2 at 5.3 eV. It is already over 1 at 0.3 eV, the lowest energy that is looked at, so no onset is given. But it falls under 1 higher up. Counting only energies below 5 eV, it stays there longest from 4.32 eV, and that stretch ends at 4.82 eV. It is over 1 at the plasmon, so no clear window, in which it would stay under 1, opens there.", "Between 0.5 and 5 eV, a small sphere of it in water absorbs with its most prominent peak at 1.52 eV, where its cross-section for each volume is 33 μm² per μm³ and ε is −1.2 + 3.1i. The sphere's plasmon needs ε₁ near −3.5 and a small ε₂.", "The remaining notes are on the crystal's structure and ground state.", "The crystal's carriers and moments are those of holes in its anions' p bands. A functional without exact exchange spreads such holes too far, and so can a hybrid on the same symmetric structure. A real crystal would probably trap them, on single anions or in bonds between two, and not be a magnetic metal."]}, "run_times": {"this_property": ["r²SCAN single point with independent-particle optics (10 atoms, 9×9×9 k-mesh, 97 bands, k·p interpolation between the k-points, spin-polarised): 77 s on 4 vCPUs (Intel Xeon)."]}}